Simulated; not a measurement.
{"formula": "C10H8N8Pt", "space_group": "C2/c", "property": "Bader charges", "method": {"name": "r²SCAN+rVV10, with Bader's analysis of the density", "program": "our DFT code", "known_error": "In our tests on over 100 crystals, our DFT code's and VASP's mean charges of an element differed by 0.01 e in the median, and by about 0.3 e at most, in perchlorates, where our DFT code's match a calculation with all the electrons."}, "notes": ["Sites are numbered by element in the order of the structure's list, and are given only where an element's atoms differ by 0.05 e or more.", "A Bader charge is not an oxidation state: in a salt it's usually smaller, and in an alloy it also counts how the atoms share the space.", "Our own script averages the atoms' charges, and gives any maximum of the density on a bond between two like atoms of a non-metal or metalloid to those atoms.", "The values leave out spin–orbit coupling.", "The remaining notes are on the crystal's structure and ground state.", "r²SCAN makes azides too stable beside N₂. So an azide can seem stable though the real one would release energy by giving off N₂.", "In a crystal of molecules, the gap in r²SCAN+rVV10 was typically 35 to 45% narrower than by G₀W₀ in our tests."], "values": {"mean_charges_e": {"Pt": 0.84, "C": 0.2, "N": -0.47, "H": 0.12}, "charges_of_unlike_sites_e": {"C1": 0.49, "C2": 0.0, "C3": 0.0, "C4": 0.49, "C5": 0.0, "N1": -0.07, "N2": -0.22, "N3": -1.26, "N4": -0.32, "H1": 0.1, "H2": 0.11, "H3": 0.1, "H4": 0.16}, "mean_basin_volumes_Å3": {"Pt": 19.7, "C": 10.2, "N": 13.7, "H": 5.8}}, "structure": {"cell": {"a": 10.869, "b": 15.267, "c": 6.897, "beta": 95.57}, "sites": [["Pt", "4e", 0, 0.1063, 0.25], ["C", "8f", 0.0645, 0.0747, 0.7903], ["C", "8f", 0.1371, 0.1491, 0.8239], ["C", "8f", 0.1941, 0.4431, 0.0561], ["C", "8f", 0.2303, 0.0152, 0.4051], ["C", "8f", 0.241, 0.36, 0.0986], ["N", "8f", 0.0633, 0.3284, 0.4972], ["N", "8f", 0.0888, 0.2645, 0.422], ["N", "8f", 0.1126, 0.0064, 0.3294], ["N", "8f", 0.1239, 0.1991, 0.3464], ["H", "8f", 0.0987, 0.2134, 0.7891], ["H", "8f", 0.0995, 0.4521, -0.0047], ["H", "8f", 0.1828, 0.3028, 0.074], ["H", "8f", 0.2377, 0.4184, 0.5683]], "relaxed_in": "r²SCAN+rVV10", "starting_structure": "a measured one from the Crystallography Open Database"}, "ground_state": {"method": "r²SCAN+rVV10", "program": "our DFT code", "energy_above_hull_meV_per_atom": 316, "magnetic_order": "none"}, "notes_on_the_results": {"notes": ["The basins leave out 3% of the cell, where the density is under 0.001 electrons per bohr³."]}, "run_times": {"this_property": ["Our DFT code, r²SCAN+rVV10 single point with Bader charges (54 atoms, 72 k-points): 30 s on 16 vCPUs (AMD EPYC)."]}}